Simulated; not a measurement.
{"kind": "a ferroelectric domain wall in a random alloy", "material": "Al₀.₇₅₀Ga₀.₂₅₀N", "phase": "wurtzite (P6₃mc), whose non-polar parent has flat hexagonal layers. That phase is assumed, and needn't be the stable one, nor switch in practice", "condition": "on its own relaxed lattice", "wall": "180° wall on (10-10), the zigzag inversion boundary IDB*", "method": "Plane-wave PAW DFT at 0 K, with no applied field and no zero-point energy, in the DFT code, whose builds are named with the runs below. The main method is r²SCAN+rVV10, on whose forces the structures were relaxed. The periodic cell has 216 sites and two walls, and is 24 Å long. It holds one random arrangement (number 3), with the guests spread evenly over the planes, and its lattice is the single domain's, relaxed in the host's shape. The wall's energy is the mean of four walls, from two cells in which the domains have changed places, so that the alloy's local preference for either domain cancels. One wall was then put at four places, 2.7 Å apart, which climbing elastic bands join, with the wall held flat, so that all the rows of atoms in one plane reverse together. A wall that moves row by row meets lower barriers. The learned potential PET-MAD proposed starts and steps. It relaxed 6 shaken copies of each single domain, 11 of each place of the wall and several starting paths for each band, and DFT tried the lowest. A copy of a single domain in which a row had reversed wasn't counted, though in a rich alloy one can be lower. The values in r²SCAN, PBEsol, LDA and HSE06 are single points on the main method's structures, stretched as each one's lattice of the pure host is, which tend to agree better than separate relaxations would. In a rich alloy the pure host's stretch leaves the other methods under stress. The DFT code's energies are on a shifted 2×2×1 k-mesh, at a cutoff of 540 eV (510 in HSE06). Its search for lower electronic states was on for each of those points, which were closed shells, without spin.", "numerical_checks": "One arrangement in a small cell is only a sample. Along one series of AlScN the wall's energy strayed from a smooth trend by up to about 20%. Barriers hold only for the cell that is named, since in AlN eight lone defects' effects on one changed by 100% of their mean size, on average, in a cell of twice the area.", "series": ["The 180° wall on (10-10), the zigzag inversion boundary IDB*, in AlN alloyed with Ga, in arrangement 3, changing the share of its Al that is replaced", "The 180° wall on (10-10), the zigzag inversion boundary IDB*, in AlN with about 25% of its Al replaced, in arrangement 3, changing the guests"], "lab_check": "No measured barrier or binding energy was found, nor any directly measured wall energy, so those are unchecked. The main method met five of six marks on walls' structure and gap, which were set beforehand. At GaN's (10-10) wall one domain's Ga layers lie 7.5 pm along c from the other's N layers, against a measured 8 ± 1 (7% less), and the wall expands by 4.7 pm, against 0 ± 4, which is the miss (1.7% of the planes' spacing; Labat et al., doi:10.1021/acsnano.5b03857). That plane is lower than (11-20), as is seen. The gap there is unchanged within 0.4%, where luminescence suggests a fall of 0.55% (arXiv:1607.04036). That met its mark only barely, so small changes of a gap shouldn't be trusted. In GaN with 31% Sc, the steps between facing columns are 2% larger for the metals, and 15% smaller for N, than those imaged in a film that its authors modelled at that share (arXiv:2312.08645).", "wall_energy_mJ_per_m2": {"r²SCAN+rVV10": 285, "r²SCAN": 272, "PBEsol": 276, "LDA": 292, "HSE06": 272}, "mean_barrier_of_the_three_steps_in_both_directions_mJ_per_m2": {"r²SCAN+rVV10": 575, "r²SCAN": 573, "PBEsol": 529, "LDA": 556, "HSE06": 570}, "agreement": "The methods agree on the sign of the wall's energy, and span 7% of the largest value. The methods agree on the sign of the mean barrier to one step of the wall, and span 8% of the largest value.", "frame": "The wall lies in the xy plane, with the domain A above it and B below, and a step moves it upwards, so that B grows. From the non-polar parent, A's cations are shifted against its anions towards +x, and B's towards −x, and at a 90° wall both towards +z as well. A row is a line of atoms along x.", "steps": [{"band": 1, "cations_in_the_rows_that_reverse": {"Al": 9, "Ga": 3}, "barrier_upwards_and_downwards_eV": {"r²SCAN+rVV10": [3.347, 3.357], "r²SCAN": [3.346, 3.354], "PBEsol": [3.096, 3.109], "LDA": [3.209, 3.219], "HSE06": [3.314, 3.319]}}, {"band": 2, "cations_in_the_rows_that_reverse": {"Ga": 3, "Al": 9}, "barrier_upwards_and_downwards_eV": {"r²SCAN+rVV10": [3.284, 3.237], "r²SCAN": [3.281, 3.238], "PBEsol": [3.039, 2.993], "LDA": [3.145, 3.111], "HSE06": [3.25, 3.219]}}, {"band": 3, "cations_in_the_rows_that_reverse": {"Al": 9, "Ga": 3}, "barrier_upwards_and_downwards_eV": {"r²SCAN+rVV10": [3.471, 3.577], "r²SCAN": [3.474, 3.577], "PBEsol": [3.199, 3.3], "LDA": [3.318, 3.402], "HSE06": [3.443, 3.533]}}], "in_r²SCAN+rVV10": {"lattice_Å": {"a": 3.121, "c": 5.031}, "shift_between_the_domains_as_a_share_of_the_pure_host's": 1.027, "wall's_area_in_the_cell_Å2": 94.2, "pure_host's_wall_energy_mJ_per_m2": 257, "bonds_and_charges": {"about": "An ion's neighbours are the counter-ions within 1.27 times the mean of its three shortest bonds.", "in_a_single_domain": {"Ga": {"ions_by_number_of_neighbours": {"4": 27}, "shortest_mean_longest_bond_Å": [1.928, 1.942, 1.96], "least_and_most_Bader_charge": [1.66, 1.67]}, "N": {"least_and_most_Bader_charge": [-2.5, -1.88]}, "Al": {"ions_by_number_of_neighbours": {"4": 81}, "shortest_mean_longest_bond_Å": [1.871, 1.89, 1.911], "least_and_most_Bader_charge": [2.5, 2.5]}}, "within_2.9_Å_of_the_walls": {"Ga": {"ions_by_number_of_neighbours": {"4": 12}, "shortest_mean_longest_bond_Å": [1.907, 1.936, 2.0], "least_and_most_Bader_charge": [1.65, 1.68]}, "N": {"least_and_most_Bader_charge": [-2.51, -1.89]}, "Al": {"ions_by_number_of_neighbours": {"4": 36}, "shortest_mean_longest_bond_Å": [1.859, 1.884, 1.927], "least_and_most_Bader_charge": [2.5, 2.51]}}}}, "gap_on_the_k-mesh,_which_misses_Γ,_in_a_single_domain_and_with_the_walls_eV": {"r²SCAN+rVV10": [4.9, 4.8], "HSE06": [5.72, 5.63]}, "structure_in_r²SCAN+rVV10": {"about": "The atoms within 2.9 Å of the plane where the domains were joined, in Å.", "cell": [[10.062, 0.0, 0.0], [0.0, 9.362, 0.0], [-0.025, 1.56, 24.391]], "atoms": ["Al -0.346 6.227 -1.799", "N 2.768 6.233 -1.817", "Al -0.357 0.004 -1.816", "N 2.793 -0.035 -1.852", "Al -0.371 3.133 -1.796", "N 2.748 3.163 -1.799", "Al 4.658 6.243 -1.809", "N 7.825 6.200 -1.834", "Al 4.677 -0.006 -1.816", "N 7.816 0.040 -1.843", "Ga 4.678 3.124 -1.807", "N 7.801 3.124 -1.774", "Al 2.185 7.797 -0.957", "N 0.259 7.804 -0.987", "Ga 2.180 1.546 -0.953", "N 0.197 1.563 -0.960", "Al 2.159 4.699 -0.931", "N 0.240 4.678 -0.923", "Ga 7.205 7.801 -0.962", "N 5.213 7.799 -0.935", "Al 7.207 1.561 -0.930", "N 5.288 1.522 -0.928", "Al 7.192 4.681 -0.939", "N 5.281 4.723 -0.927", "Ga 0.330 7.804 0.955", "N 2.323 7.808 0.924", "Ga 0.303 1.571 0.972", "N 2.289 1.556 0.979", "Al 0.343 4.671 0.957", "N 2.267 4.680 0.953", "Al 5.336 7.805 0.949", "N 7.252 7.833 0.973", "Al 5.361 1.556 0.956", "N 7.288 1.564 0.955", "Al 5.356 4.683 0.956", "N 7.269 4.647 0.932", "Al 2.874 9.358 1.819", "N -0.314 9.359 1.877", "Al 2.868 3.123 1.811", "N -0.299 3.165 1.856", "Al 2.867 6.243 1.804", "N -0.240 6.203 1.842", "Al 7.863 9.374 1.821", "N 4.759 9.366 1.828", "Al 7.875 3.122 1.813", "N 4.760 3.119 1.814", "Ga 7.883 6.231 1.820", "N 4.760 6.240 1.824"]}, "run_times": ["r²SCAN+rVV10 relaxation of the unit cell, with starts or steps proposed by the learned potential PET-MAD, and its Berry phases (4 atoms): 26 s on 8 vCPUs (AMD EPYC).", "r²SCAN+rVV10 relaxations and elastic bands of a clean wall in the DFT code, with starts or steps proposed by the learned potential PET-MAD (36 atoms): 259 s on 8 vCPUs (AMD EPYC).", "r²SCAN+rVV10 single points, with a search for lower electronic states (36 atoms): 39 s on 8 vCPUs (AMD EPYC).", "r²SCAN+rVV10 relaxations of the alloy's two single domains, in the DFT code, with starts or steps proposed by the learned potential PET-MAD (216 atoms): 329 s on 16 vCPUs (AMD EPYC).", "r²SCAN+rVV10 relaxations of the alloy with the wall at one place, in the DFT code, with starts or steps proposed by the learned potential PET-MAD, 5 runs (216 atoms): 141 to 244 s each on 16 vCPUs (AMD EPYC).", "r²SCAN+rVV10 elastic bands of one step of the wall, in the DFT code, with starts or steps proposed by the learned potential PET-MAD, 3 runs (216 atoms): 800 to 991 s each on 16 vCPUs (AMD EPYC, Intel Xeon).", "r²SCAN+rVV10 single points, with a search for lower electronic states (216 atoms): 344 s on 16 vCPUs (AMD EPYC).", "r²SCAN relaxation of the unit cell, with starts or steps proposed by the learned potential PET-MAD, and its Berry phases (4 atoms): 22 s on 8 vCPUs (AMD EPYC).", "r²SCAN single points, with a search for lower electronic states (216 atoms): 443 s on 16 vCPUs (AMD EPYC).", "PBEsol relaxation of the unit cell, with starts or steps proposed by the learned potential PET-MAD, and its Berry phases (4 atoms): 20 s on 8 vCPUs (AMD EPYC).", "PBEsol single points, with a search for lower electronic states (216 atoms): 302 s on 16 vCPUs (AMD EPYC).", "LDA relaxation of the unit cell, with starts or steps proposed by the learned potential PET-MAD, and its Berry phases (4 atoms): 17 s on 8 vCPUs (AMD EPYC).", "LDA single points, with a search for lower electronic states (216 atoms): 215 s on 16 vCPUs (AMD EPYC).", "HSE06 relaxation of the unit cell, with starts or steps proposed by the learned potential PET-MAD (4 atoms): 19 s on 8 vCPUs (AMD EPYC).", "HSE06 single points, with a search for lower electronic states (216 atoms): 122 s on one H200."]}